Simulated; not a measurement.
{"formula": "Ba2Mn2OSe2F2", "space_group": "I4/mmm", "property": "surface energy and band edges", "of": {"face": "(1 0 1)", "terminations": ["MnO, with Ba at 0.71 Å beneath it as cut", "Ba, with F at 0.33 Å beneath it as cut"]}, "method": {"name": "r²SCAN on a slab, with HSE06 for the band edges that are marked so", "program": "dft", "known_error": "Magnets with a gap are untested, and on ten faces of other crystals ionisation energies were on average 0.8 eV too low in r²SCAN and 0.4 eV off in HSE06, and up to 1.7 and 1.1 too low."}, "notes": ["Those differ slightly, which adds to the error of any difference between the runs, and can by itself fail a check.", "The slab was started in the crystal's magnetic order, and no other was tried at the face.", "The band edges are the crystal's own, and leave out the face's states in the gap, which either side may hold.", "The moments are sizes, for each element's outermost atoms, however deep those lie. Each is within a sphere whose radius is about 0.4 of its atom's shortest bond, so a change in that bond at the face changes the value by that alone.", "The slab's two sides differ, so its energy and stress are their means, and any pair of numbers is in the order of the terminations.", "The slab's atoms weren't shaken in DFT, so any distortion that orders the orbitals at the face may have been missed. In our tests with a U on six faces whose ions have a choice of orbitals, shaking lowered two surface energies, by 12 and 23%.", "The slab is bare and stoichiometric. A learned potential (PET-OMat) chose its cut and starting positions, from which r²SCAN relaxed it, with its middle held. A reconstruction may have been missed.", "The remaining notes are on the crystal's structure and ground state.", "r²SCAN can choose the wrong magnetic order, or give one to a crystal that really has none."], "caution": "Some of these results are doubtful; see the notes after them.", "values": {"mean_surface_energy_J_per_m2": 0.7, "ionisation_energy_eV": [3.05, 2.52], "electron_affinity_eV": [1.6, 1.06], "ionisation_energy_hse06_eV": [3.65, 3.24], "electron_affinity_hse06_eV": [1.02, 0.61], "empty_surface_states_below_conduction_bottom_eV": 0.21, "mean_tensile_surface_stress_averaged_over_directions_N_per_m": 0.5, "outer_atoms_move_out_from_slab_middle_A": [{"Mn": -0.41, "O": -0.3}, {"Ba": -0.1}], "moment_within_spheres_of_topmost_atoms_μB": [{"Mn": 3.97}, {"Mn": 3.91}], "their_moment_within_spheres_in_the_crystal_μB": [{"Mn": 4.02}, {"Mn": 4.02}]}, "structure": {"cell": {"a": 4.239, "c": 19.886}, "sites": [["Ba", "4e", 0, 0, 0.1715], ["Mn", "4c", 0, 0.5, 0], ["O", "2a", 0, 0, 0], ["Se", "4e", 0, 0, 0.4073], ["F", "4d", 0, 0.5, 0.25]], "relaxed_in": "r²SCAN", "starting_structure": "a calculated one from the Materials Project", "slab": {"atoms": 45, "thickness_A": 20.7, "surface_cell": {"a": 4.24, "b": 10.38, "gamma": 101.8}}}, "ground_state": {"method": "r²SCAN", "program": "dft", "energy_above_hull_meV_per_atom": 0, "magnetic_order": "antiferromagnetic"}, "notes_on_the_results": {"notes": ["The lowest of the face's empty states lies only 1.28 eV under the lower of the two vacuum levels. If it's on that side, it may reach well outside the face.", "The cut breaks 9.3 Ba–Se (3.38 Å), 4.6 Ba–F (2.63 Å), 4.6 Mn–Mn (3.00 Å), 4.6 Mn–Se (2.81 Å) and 2.3 Mn–O (2.12 Å) bonds per nm², besides 2.3 Ba–O (3.41 Å) contacts, for the two new faces together.", "Another cut of this face gives 0.66 J/m², as the mean of its two sides.", "Another cut of this face gives 0.7 J/m².", "The remaining notes are on the crystal's structure and ground state.", "Without a U, the gap in r²SCAN of a compound with moments on an open d shell can be several times too narrow."]}, "run_times": {"this_property": ["The learned potential PET-OMat, first guess at the structure, which DFT may not use (9 atoms): 13 s on 4 vCPUs (AMD EPYC).", "The learned potential PET-OMat, screening and relaxations of candidate slabs, 4 runs (at most 96 atoms): from 33 s (1 face) to 7.2 min (13 faces) on 16 vCPUs, summing to 10 min.", "r²SCAN single point, 25 runs (spin-polarised): from 9 s (18 atoms, 48 k-points) to 3.0 min (90 atoms, 6 k-points, cell with vacuum) on 16 vCPUs (AMD EPYC), summing to 27 min.", "r²SCAN single point, 5 runs (spin-polarised): from 21 s (9 atoms, 60 k-points) to 35 s (18 atoms, 30 k-points) on 4 vCPUs (AMD EPYC), summing to 2.4 min.", "r²SCAN relaxation in a fixed cell, 12 runs (spin-polarised, cell with vacuum): from 40 s (36 atoms, 9 k-points, 6 steps) to 3.5 min (90 atoms, 4 k-points, 6 steps) on 16 vCPUs (AMD EPYC), summing to 21 min.", "r²SCAN single point with band energies, 6 runs (spin-polarised, cell with vacuum): from 2.5 min (45 atoms, 10 k-points, bands at 24 k-points) to 16 min (90 atoms, 6 k-points, bands at 17 k-points) on 16 vCPUs, summing to 34 min.", "r²SCAN single point with band energies (9 atoms, 75 k-points, bands at 1 k-point, spin-polarised): 17 s on 4 vCPUs (AMD EPYC).", "HSE06 single point with band energies (9 atoms, 75 k-points, bands at 5 k-points, spin-polarised): 42 s on 16 vCPUs (AMD EPYC).", "HSE06 single point, 3 runs (9 k-points, spin-polarised, cell with vacuum): from 40 min (27 atoms) to 57 min (36 atoms) on 16 vCPUs (AMD EPYC), summing to 2.3 h.", "HSE06 single point, 3 runs (54 atoms, spin-polarised, cell with vacuum): from 40 min (3 k-points) to 1.7 h (4 k-points) on 32 vCPUs (AMD EPYC), summing to 3.1 h.", "r²SCAN single point, 2 runs (spin-polarised, cell with vacuum): 8.1 min (54 atoms, 16 k-points) and 10 min (36 atoms, 100 k-points) on 16 vCPUs (AMD EPYC).", "r²SCAN single point, 2 runs (54 atoms, 100 k-points, spin-polarised, cell with vacuum): 30 to 40 min each on 32 vCPUs (AMD EPYC).", "r²SCAN relaxation in a fixed cell, 3 runs (spin-polarised, cell with vacuum): from 7.7 min (36 atoms, 9 k-points, 5 steps) to 2.1 h (54 atoms, 49 k-points, 6 steps) on 16 vCPUs (AMD EPYC), summing to 2.5 h.", "r²SCAN single point with band energies (54 atoms, 100 k-points, bands at 38 k-points, spin-polarised, cell with vacuum): 42 min on 32 vCPUs (AMD EPYC).", "Together these used 266 vCPU-hours.", "These runs were for 7 cuts of its faces together."]}}